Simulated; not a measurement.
{"formula": "ZnV2O6", "space_group": "C2/c", "property": "effective masses", "method": {"name": "r²SCAN without spin–orbit coupling or phonons, as the bare bands' conductivity masses, averaged over each edge's carriers at 300 K", "program": "The DFT code and BoltzTraP2 26.3.1"}, "notes": ["A carrier's mass is the harmonic mean over directions.", "The distance to the next band is the least at one k-point, among the states within 0.1 eV of the edge.", "Coordinates of k are in the reciprocal axes of the conventional cell.", "The remaining notes are on the crystal's structure and ground state.", "In our tests on thirteen oxides of pentavalent V, the gap in r²SCAN was from 13% narrower than the measured one to 30% wider, and more often wider."], "caution": "Some of these results are doubtful; see the notes after them.", "values": {"electron_mass_mₑ": 3.2, "electron_masses_by_direction_mₑ": {"along b": 2.0, "at 12° from c": 2.9, "at 12° from the normal to the bc plane": 11}, "electron_density_of_states_mass_mₑ": 5.5, "effective_density_of_conduction_states_at_300_K_per_cm3": 3.3e+20, "conduction_bottom_at": "near k = (0.17, 0, 0.3)", "distance_to_the_next_conduction_band_eV": 0.0, "hole_mass_mₑ": 2.0, "hole_masses_by_direction_mₑ": {"along b": 1.5, "at 2° from a": 1.9, "at 2° from the normal to the ab plane": 3.7}, "hole_density_of_states_mass_mₑ": 3.3, "effective_density_of_valence_states_at_300_K_per_cm3": 1.5e+20, "valence_top_at": "near k = (0.14, 0, 0.16)", "distance_to_the_next_valence_band_eV": 0.12}, "structure": {"cell": {"a": 10.151, "b": 8.349, "c": 4.954, "beta": 118.05}, "sites": [["Zn", "4e", 0, 0.2485, 0.25], ["V", "8f", 0.2443, 0.418, 0.0575], ["O", "8f", 0.1332, 0.4293, 0.556], ["O", "8f", 0.1344, 0.0735, 0.5564], ["O", "8f", 0.1382, 0.2491, 0.04]], "relaxed_in": "r²SCAN", "starting_structure": "a calculated one from the Open Quantum Materials Database"}, "ground_state": {"method": "r²SCAN", "program": "dft", "energy_above_hull_meV_per_atom": 51, "magnetic_order": "none"}, "notes_on_the_results": {"notes": ["The remaining notes are on the crystal's structure and ground state.", "Another structure of this formula, one from the Materials Project in space group C2/m, lies 46 meV per atom below the crystal."], "on_the_method": {"known_error": "We have no test on bands as narrow as its electrons', whose masses depend strongly on the functional, and whose real carriers often hop as small polarons, while in our tests the holes' masses of nine semiconductors were 13% off HSE06's."}}, "run_times": {"this_property": ["r²SCAN single point with band energies, 5 runs (18 atoms, 45 k-points): from 9 s (bands at 95 k-points) to 16 s (bands at 320 k-points) on 16 vCPUs (AMD EPYC), summing to 63 s.", "r²SCAN single point with band energies (18 atoms, 45 k-points, bands at 2 k-points): 7 s on 4 vCPUs (AMD EPYC).", "BoltzTraP2, band interpolation and Boltzmann transport (18 atoms, 12 bands, 594 irreducible k-points): 10 s on 4 vCPUs (AMD EPYC).", "Together these used 18 vCPU-minutes."]}}